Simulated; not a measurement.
{"formula": "Nb2AlC", "space_group": "P6_3/mmc", "property": "phonon-limited electrical resistivity", "method": {"name": "Harmonic phonons and their coupling to the electrons by linear response in r²SCAN, without spin–orbit coupling, and then the Boltzmann equation, whose result our own script scales to the converged plasma energy", "program": "dft", "known_error": "In our tests it gave 0.35 to 1.6 times the measured resistivities of 37 compounds, and typically 0.85 times."}, "notes": ["The mesh of phonons stands for a supercell 12 Å wide. The electrons' smearing of 0.4 eV, with which the phonons were calculated, can hide a weak charge-density wave. For the sums over the Fermi surface, the phonons and their coupling were interpolated onto a much denser mesh.", "The resistivity that is given without an axis is the inverse of the conductivity's mean over directions, the mean free path is a mean too, and the plasma energy a root mean square.", "In our tests on 20 superconductors, λ in r²SCAN was typically 1.5 times the value inferred from experiment."], "values": {"resistivity_300K_microohm_cm": 16, "resistivity_by_axis_300K_microohm_cm": {"a": 12, "c": 60}, "resistivity_rise_300K_percent_per_K": 0.42, "resistivity_77K_microohm_cm": 1.6, "resistivity_of_8nm_wire_along_best_of_three_axes_300K_microohm_cm": 21, "current_weighted_mean_free_path_300K_nm": 8.8, "drude_lifetime_300K_fs": 13, "electronic_thermal_conductivity_by_wiedemann_franz_300K_W_per_m_K": 45, "plasma_energy_eV": 4.8, "plasma_energy_by_axis_eV": {"a": 5.6, "c": 2.5}, "root_mean_square_fermi_speed_1e6_m_per_s": 0.57, "states_of_both_spins_at_fermi_level_per_eV_per_atom": 0.39, "electron_phonon_coupling_lambda": 0.35, "transport_electron_phonon_coupling": 0.36, "phonon_energy_below_which_half_of_the_transport_coupling_lies_meV": 25, "phonon_energy_below_which_half_of_the_resistivity_at_77K_lies_meV": 21}, "measured": ["The measured resistivity is 29 μΩ cm, at 300 K, on a polycrystal (quoted by Champagne et al., The Journal of Physical Chemistry C, 2020).", "A measured resistivity includes scattering by defects, and in a magnet by spins.", "Measured: resistivity 29 μΩ cm (300 K).", "Measured: resistivity 39 μΩ cm (295 K).", "Measured: resistivity 39 μΩ cm (211 MAX phase, 300 K)."], "structure": {"cell": {"a": 3.104, "c": 13.954}, "sites": [["Nb", "4f", "1/3", "2/3", 0.5894], ["Al", "2c", "1/3", "2/3", 0.25], ["C", "2a", 0, 0, 0]], "relaxed_in": "r²SCAN", "starting_structure": "a calculated one from the Materials Project"}, "ground_state": {"method": "r²SCAN", "program": "dft", "energy_above_hull_meV_per_atom": 1, "magnetic_order": "none"}, "notes_on_the_results": {"notes": ["In μΩ cm, the resistivity is 1207 times the transport coupling, λ_tr, over the square of the plasma energy in eV, times 0.85 for how fully 300 K excites the phonons, and times 0.99 for the rest: the current favours the states that scatter least, and the bands change within kT of the Fermi level. The rise with temperature and the value at 77 K are by Ziman's formula, which at 77 K lay 10 to 80% above the full Boltzmann equation in our tests.", "The wire is a square one along a, the best of three directions at right angles, whose walls scatter every electron diffusely. Wires in other directions may differ: in our two tests on cubic metals, they gave up to 7% more in NiAl, and about twice as much in ReO₃.", "The mean free path isn't scaled to the converged plasma energy, and its convergence with the mesh for the Fermi surface wasn't checked. With an eighth of the points on the mesh for the Fermi surface, the resistivity comes out 3% higher, and changes by up to 3% along single directions, and the wire's differs by 2%. The full mesh's density of states is within 3% of the converged one. The phonons' own mesh wasn't refined. At q = (0, 0, 0.5) and q = (0.5, 0, 0.5) in the reciprocal axes of the cell that is given, where a distortion would double the primitive cell, the phonons are merely interpolated, so an instability there could be missed."]}, "run_times": {"this_property": ["r²SCAN single point, 2 runs (8 atoms): 4 s (128 k-points) and 7 s (1,024 k-points) on 4 vCPUs (Intel Xeon 6975P-C).", "r²SCAN relaxation (8 atoms, 432 k-points, 2 steps): 3 s on 16 vCPUs (AMD EPYC).", "r²SCAN DFPT electron–phonon coupling with its ground state, Boltzmann resistivity and Eliashberg equations (8 atoms, 432 k-points, 16-point q-mesh, 8,192-point fine k- and q-mesh): 7.6 min on 60 vCPUs (AMD EPYC).", "Together these used 7.6 vCPU-hours."]}}